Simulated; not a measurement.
{"material": "amorphous Ca₀.₆Er₀.₄O₁.₀₃N₀.₁₁ on 4H-SiC", "family": "amorphous insulators on GaN and silicon carbide", "design": {"channel": "4H-SiC", "host": "Ca", "guest": "Er", "share": 0.4, "nitrogen": 0.1}, "what": "one periodic stack of amorphous Ca₀.₆Er₀.₄O₁.₀₃N₀.₁₁ and 4H-SiC(0001), with two interfaces", "formula": "Ca27Er18C120H24N6O57Si120", "method": "Quenched from the melt with the learned potential PET-MAD, and partly relaxed in r²SCAN (our DFT code) with the channel's inner planes held. The barriers use this stack's line-up, HSE06 edges for the channel, and dielectric-dependent PBE0 edges for the vibrating glass. The channel is two mirrored halves, whose backs are capped with hydrogen and face each other across a gap.", "check_against_measurements": {"summary": "Barriers for holes were compared with 18 photoemission values from three groups, mostly of simple oxides on GaN. A change of insulator within one group's values was 0.63 eV off, against 1.03 eV for predicting no change, but among the metal oxides alone it was hardly better than predicting no change. Barriers for electrons failed the same check (1.6 eV off, no better than no change), and oxynitrides, the interface's own dipole and the other properties are unchecked.", "properties": {"barrier for holes": {"bar": "missed, with an error in a change of 0.63 eV, where 0.5 was allowed and predicting no change gives 1.03", "least_change_taken_as_resolved": "0.65 eV"}}, "failed": {"barrier for electrons": "an error in a change of 1.63 eV, against a bar of 0.50 and 1.60 for predicting no change"}}, "known_limit": "Against 12 measured cases on GaN and SiC, ten of this method's conduction edges were within about 0.8 eV, as often high as low. MgO's was about 3 eV too low, and that of an oxide of Al and Ti 1.5 eV too high. So a change in the barrier for electrons between insulators was no better than predicting none. Where our DFT code holds a lanthanide's 4f shell in the core, it uses pslibrary's PAW files with an added f projector. That projector was set by agreement with VASP, so a repeat in VASP isn't wholly independent.", "caveats": ["The learned potential treated Er as Y. DFT has Er with its 4f shell in the core, so the edges leave out any 4f levels.", "By our own rule, a cell is partly crystallised if its cations' strongest Bragg peak is over half a perfect crystal's. Glassy ones have 0.15 to 0.4 of it, and some lie between.", "The hybrid's gaps of these glasses can miss those of real films by about 2 eV either way. Silica's is 9.9 eV against a measured 8.9 (Afanas'ev and Stesmans, 2000), and MgO's barriers on GaN are 2.3 eV for holes and 0.1 for electrons, against a measured 1.2 and 2.8 (Supardan and colleagues, 2019)."], "quench_ps": 13.8, "partly_crystallised": false, "strongest_bragg_peak_of_the_cations": 0.28, "barriers_ev": {"electrons": -1.148, "holes": 1.729}, "r2scan_gap_at_one_k_point_ev": 1.093, "largest_force_left_ev_angstrom": 0.08, "structure_from_learned_potential": {"lattice_angstrom": [[9.228, 5.328, 0.0], [-9.228, 5.328, 0.0], [0.0, 0.0, 51.045]], "sites_fractional": [["Si", 0.003, 0.4982, 0.5374], ["Si", 0.1673, 0.8321, 0.5371], ["Si", 0.003, 0.0031, 0.5375], ["Si", 0.1716, 0.3346, 0.5376], ["Si", 0.3388, 0.6663, 0.537], ["Si", 0.3344, 0.167, 0.5367], ["Si", 0.5048, 0.4954, 0.5369], ["Si", 0.6648, 0.8307, 0.5372], ["Si", 0.4973, 0.0033, 0.5381], ["Si", 0.6721, 0.3347, 0.5367], ["Si", 0.8365, 0.6709, 0.5368], ["Si", 0.8334, 0.1644, 0.5382], ["C", 0.1694, 0.6648, 0.5252], ["C", 0.3321, 0.999, 0.5243], ["C", 0.1682, 0.1682, 0.5245], ["C", 0.338, 0.4997, 0.5247], ["C", 0.501, 0.8361, 0.525], ["C", 0.5039, 0.331, 0.5242], ["C", 0.6681, 0.6662, 0.5245], ["C", 0.8332, 0.9987, 0.5253], ["C", 0.6686, 0.1663, 0.5251], ["C", 0.8381, 0.5031, 0.5249], ["C", 0.0022, 0.8355, 0.5246], ["C", 0.0009, 0.3313, 0.5253], ["Si", 0.1671, 0.6662, 0.4879], ["Si", 0.3331, 0.9997, 0.4877], ["Si", 0.1667, 0.1669, 0.4877], ["Si", 0.3341, 0.4998, 0.4878], ["Si", 0.5001, 0.8341, 0.4879], ["Si", 0.5006, 0.3328, 0.4875], ["Si", 0.6668, 0.6667, 0.4877], ["Si", 0.8332, 0.9999, 0.488], ["Si", 0.6669, 0.1663, 0.488], ["Si", 0.8343, 0.5006, 0.4878], ["Si", 0.0004, 0.834, 0.4877], ["Si", 0.9999, 0.3327, 0.488], ["C", 0.1667, 0.5, 0.4753], ["C", 0.3333, 0.8333, 0.4753], ["C", 0.1667, 1.0, 0.4753], ["C", 0.3333, 0.3333, 0.4753], ["C", 0.5, 0.6667, 0.4753], ["C", 0.5, 0.1667, 0.4753], ["C", 0.6667, 0.5, 0.4753], ["C", 0.8333, 0.8333, 0.4753], ["C", 0.6667, 1.0, 0.4753], ["C", 0.8333, 0.3333, 0.4753], ["C", 0.0, 0.6667, 0.4753], ["C", 0.0, 0.1667, 0.4753], ["Si", 0.1667, 0.5, 0.4382], ["Si", 0.3333, 0.8333, 0.4382], ["Si", 0.1667, 1.0, 0.4382], ["Si", 0.3333, 0.3333, 0.4382], ["Si", 0.5, 0.6667, 0.4382], ["Si", 0.5, 0.1667, 0.4382], ["Si", 0.6667, 0.5, 0.4382], ["Si", 0.8333, 0.8333, 0.4382], ["Si", 0.6667, 1.0, 0.4382], ["Si", 0.8333, 0.3333, 0.4382], ["Si", 0.0, 0.6667, 0.4382], ["Si", 0.0, 0.1667, 0.4382], ["C", 0.1667, 0.6667, 0.4259], ["C", 0.3333, 0.0, 0.4259], ["C", 0.1667, 0.1667, 0.4259], ["C", 0.3333, 0.5, 0.4259], ["C", 0.5, 0.8333, 0.4259], ["C", 0.5, 0.3333, 0.4259], ["C", 0.6667, 0.6667, 0.4259], ["C", 0.8333, 0.0, 0.4259], ["C", 0.6667, 0.1667, 0.4259], ["C", 0.8333, 0.5, 0.4259], ["C", 0.0, 0.8333, 0.4259], ["C", 0.0, 0.3333, 0.4259], ["Si", 0.1667, 0.6667, 0.3889], ["Si", 0.3333, 0.0, 0.3889], ["Si", 0.1667, 0.1667, 0.3889], ["Si", 0.3333, 0.5, 0.3889], ["Si", 0.5, 0.8333, 0.3889], ["Si", 0.5, 0.3333, 0.3889], ["Si", 0.6667, 0.6667, 0.3889], ["Si", 0.8333, 0.0, 0.3889], ["Si", 0.6667, 0.1667, 0.3889], ["Si", 0.8333, 0.5, 0.3889], ["Si", 0.0, 0.8333, 0.3889], ["Si", 0.0, 0.3333, 0.3889], ["C", 1.0, 0.5, 0.3767], ["C", 0.1667, 0.8333, 0.3767], ["C", 0.0, 0.0, 0.3767], ["C", 0.1667, 0.3333, 0.3767], ["C", 0.3333, 0.6667, 0.3767], ["C", 0.3333, 0.1667, 0.3767], ["C", 0.5, 0.5, 0.3767], ["C", 0.6667, 0.8333, 0.3767], ["C", 0.5, 1.0, 0.3767], ["C", 0.6667, 0.3333, 0.3767], ["C", 0.8333, 0.6667, 0.3767], ["C", 0.8333, 0.1667, 0.3767], ["Si", 1.0, 0.5, 0.3396], ["Si", 0.1667, 0.8333, 0.3396], ["Si", 0.0, 0.0, 0.3396], ["Si", 0.1667, 0.3333, 0.3396], ["Si", 0.3333, 0.6667, 0.3396], ["Si", 0.3333, 0.1667, 0.3396], ["Si", 0.5, 0.5, 0.3396], ["Si", 0.6667, 0.8333, 0.3396], ["Si", 0.5, 1.0, 0.3396], ["Si", 0.6667, 0.3333, 0.3396], ["Si", 0.8333, 0.6667, 0.3396], ["Si", 0.8333, 0.1667, 0.3396], ["C", 0.1667, 0.6667, 0.3272], ["C", 0.3333, 0.0, 0.3272], ["C", 0.1667, 0.1667, 0.3272], ["C", 0.3333, 0.5, 0.3272], ["C", 0.5, 0.8333, 0.3272], ["C", 0.5, 0.3333, 0.3272], ["C", 0.6667, 0.6667, 0.3272], ["C", 0.8333, 0.0, 0.3272], ["C", 0.6667, 0.1667, 0.3272], ["C", 0.8333, 0.5, 0.3272], ["C", 0.0, 0.8333, 0.3272], ["C", 0.0, 0.3333, 0.3272], ["H", 0.1667, 0.6667, 0.3062], ["H", 0.3333, 0.0, 0.3062], ["H", 0.1667, 0.1667, 0.3062], ["H", 0.3333, 0.5, 0.3062], ["H", 0.5, 0.8333, 0.3062], ["H", 0.5, 0.3333, 0.3062], ["H", 0.6667, 0.6667, 0.3062], ["H", 0.8333, 0.0, 0.3062], ["H", 0.6667, 0.1667, 0.3062], ["H", 0.8333, 0.5, 0.3062], ["H", 0.0, 0.8333, 0.3062], ["H", 0.0, 0.3333, 0.3062], ["Si", 0.9979, 0.4979, 0.9961], ["Si", 0.1678, 0.8339, 0.9963], ["Si", 0.0007, 0.9991, 0.9991], ["Si", 0.1655, 0.3279, 0.0], ["Si", 0.3313, 0.6605, 0.9958], ["Si", 0.336, 0.1685, 0.0009], ["Si", 0.4948, 0.4985, 0.0013], ["Si", 0.6655, 0.8349, 0.0079], ["Si", 0.5023, 0.0072, 0.0], ["Si", 0.6674, 0.3386, 0.9996], ["Si", 0.828, 0.6715, 0.9987], ["Si", 0.8364, 0.1673, 0.9993], ["C", 0.1673, 0.6662, 0.0099], ["C", 0.3331, 0.9996, 0.0121], ["C", 0.1659, 0.1633, 0.0128], ["C", 0.3299, 0.4989, 0.0123], ["C", 0.4968, 0.8339, 0.0112], ["C", 0.5011, 0.3356, 0.0132], ["C", 0.6625, 0.6664, 0.0134], ["C", 0.835, 0.0003, 0.0127], ["C", 0.6701, 0.171, 0.012], ["C", 0.8339, 0.5048, 0.011], ["C", 0.9999, 0.8329, 0.0112], ["C", 1.0, 0.3331, 0.0118], ["Si", 0.1664, 0.666, 0.0475], ["Si", 0.3326, 0.9994, 0.0489], ["Si", 0.1665, 0.1658, 0.0493], ["Si", 0.3316, 0.4998, 0.049], ["Si", 0.4976, 0.8328, 0.0495], ["Si", 0.5001, 0.3334, 0.0496], ["Si", 0.6664, 0.6658, 0.0504], ["Si", 0.8349, 0.0011, 0.0501], ["Si", 0.6676, 0.1684, 0.049], ["Si", 0.8346, 0.5014, 0.0483], ["Si", 0.0011, 0.833, 0.0484], ["Si", 0.0001, 0.3344, 0.0486], ["C", 0.1667, 0.5, 0.0616], ["C", 0.3333, 0.8333, 0.0616], ["C", 0.1667, 1.0, 0.0616], ["C", 0.3333, 0.3333, 0.0616], ["C", 0.5, 0.6667, 0.0616], ["C", 0.5, 0.1667, 0.0616], ["C", 0.6667, 0.5, 0.0616], ["C", 0.8333, 0.8333, 0.0616], ["C", 0.6667, 1.0, 0.0616], ["C", 0.8333, 0.3333, 0.0616], ["C", 0.0, 0.6667, 0.0616], ["C", 0.0, 0.1667, 0.0616], ["Si", 0.1667, 0.5, 0.0987], ["Si", 0.3333, 0.8333, 0.0987], ["Si", 0.1667, 1.0, 0.0987], ["Si", 0.3333, 0.3333, 0.0987], ["Si", 0.5, 0.6667, 0.0987], ["Si", 0.5, 0.1667, 0.0987], ["Si", 0.6667, 0.5, 0.0987], ["Si", 0.8333, 0.8333, 0.0987], ["Si", 0.6667, 1.0, 0.0987], ["Si", 0.8333, 0.3333, 0.0987], ["Si", 0.0, 0.6667, 0.0987], ["Si", 0.0, 0.1667, 0.0987], ["C", 0.1667, 0.6667, 0.111], ["C", 0.3333, 0.0, 0.111], ["C", 0.1667, 0.1667, 0.111], ["C", 0.3333, 0.5, 0.111], ["C", 0.5, 0.8333, 0.111], ["C", 0.5, 0.3333, 0.111], ["C", 0.6667, 0.6667, 0.111], ["C", 0.8333, 0.0, 0.111], ["C", 0.6667, 0.1667, 0.111], ["C", 0.8333, 0.5, 0.111], ["C", 0.0, 0.8333, 0.111], ["C", 0.0, 0.3333, 0.111], ["Si", 0.1667, 0.6667, 0.148], ["Si", 0.3333, 0.0, 0.148], ["Si", 0.1667, 0.1667, 0.148], ["Si", 0.3333, 0.5, 0.148], ["Si", 0.5, 0.8333, 0.148], ["Si", 0.5, 0.3333, 0.148], ["Si", 0.6667, 0.6667, 0.148], ["Si", 0.8333, 0.0, 0.148], ["Si", 0.6667, 0.1667, 0.148], ["Si", 0.8333, 0.5, 0.148], ["Si", 0.0, 0.8333, 0.148], ["Si", 0.0, 0.3333, 0.148], ["C", 1.0, 0.5, 0.1602], ["C", 0.1667, 0.8333, 0.1602], ["C", 0.0, 0.0, 0.1602], ["C", 0.1667, 0.3333, 0.1602], ["C", 0.3333, 0.6667, 0.1602], ["C", 0.3333, 0.1667, 0.1602], ["C", 0.5, 0.5, 0.1602], ["C", 0.6667, 0.8333, 0.1602], ["C", 0.5, 1.0, 0.1602], ["C", 0.6667, 0.3333, 0.1602], ["C", 0.8333, 0.6667, 0.1602], ["C", 0.8333, 0.1667, 0.1602], ["Si", 1.0, 0.5, 0.1973], ["Si", 0.1667, 0.8333, 0.1973], ["Si", 0.0, 0.0, 0.1973], ["Si", 0.1667, 0.3333, 0.1973], ["Si", 0.3333, 0.6667, 0.1973], ["Si", 0.3333, 0.1667, 0.1973], ["Si", 0.5, 0.5, 0.1973], ["Si", 0.6667, 0.8333, 0.1973], ["Si", 0.5, 1.0, 0.1973], ["Si", 0.6667, 0.3333, 0.1973], ["Si", 0.8333, 0.6667, 0.1973], ["Si", 0.8333, 0.1667, 0.1973], ["C", 0.1667, 0.6667, 0.2097], ["C", 0.3333, 0.0, 0.2097], ["C", 0.1667, 0.1667, 0.2097], ["C", 0.3333, 0.5, 0.2097], ["C", 0.5, 0.8333, 0.2097], ["C", 0.5, 0.3333, 0.2097], ["C", 0.6667, 0.6667, 0.2097], ["C", 0.8333, 0.0, 0.2097], ["C", 0.6667, 0.1667, 0.2097], ["C", 0.8333, 0.5, 0.2097], ["C", 0.0, 0.8333, 0.2097], ["C", 0.0, 0.3333, 0.2097], ["H", 0.1667, 0.6667, 0.2306], ["H", 0.3333, 0.0, 0.2306], ["H", 0.1667, 0.1667, 0.2306], ["H", 0.3333, 0.5, 0.2306], ["H", 0.5, 0.8333, 0.2306], ["H", 0.5, 0.3333, 0.2306], ["H", 0.6667, 0.6667, 0.2306], ["H", 0.8333, 0.0, 0.2306], ["H", 0.6667, 0.1667, 0.2306], ["H", 0.8333, 0.5, 0.2306], ["H", 0.0, 0.8333, 0.2306], ["H", 0.0, 0.3333, 0.2306], ["O", 0.5364, 0.9225, 0.6816], ["N", 0.4271, 0.3241, 0.7369], ["Ca", 0.6573, 0.8029, 0.7045], ["Ca", 0.7482, 0.6875, 0.6514], ["O", 0.1958, 0.6134, 0.6811], ["Ca", 0.5526, 0.0022, 0.8905], ["O", 0.955, 0.6193, 0.898], ["Er", 0.9948, 0.789, 0.7639], ["O", 0.2414, 0.2831, 0.6808], ["O", 0.6024, 0.5412, 0.9135], ["Er", 0.475, 0.6081, 0.5953], ["Ca", 0.838, 0.8498, 0.5951], ["O", 0.8718, 0.5876, 0.7836], ["O", 0.8337, 0.1606, 0.571], ["O", 0.8694, 0.9137, 0.6757], ["O", 0.8376, 0.1481, 0.968], ["O", 0.6552, 0.8206, 0.5694], ["O", 0.9924, 0.8344, 0.6276], ["O", 0.0051, 0.0064, 0.5695], ["Ca", 0.8828, 0.3868, 0.8924], ["O", 0.9921, 0.5, 0.6241], ["O", 0.4982, 0.5058, 0.9697], ["O", 0.648, 0.2374, 0.9012], ["O", 0.3503, 0.6655, 0.5692], ["O", 0.4454, 0.6922, 0.7282], ["Ca", 0.5077, 0.2245, 0.5957], ["O", 0.1883, 0.9277, 0.6767], ["Ca", 0.6939, 0.1861, 0.9448], ["Ca", 0.3341, 0.1507, 0.7021], ["Er", 0.3647, 0.8479, 0.9428], ["O", 0.3245, 0.2296, 0.9146], ["O", 0.3474, 0.1811, 0.9692], ["O", 0.5142, 0.486, 0.5686], ["Ca", 0.1005, 0.0044, 0.8207], ["O", 0.6349, 0.7897, 0.6239], ["O", 0.1809, 0.9774, 0.7812], ["O", 0.3115, 0.1303, 0.6303], ["Ca", 0.6717, 0.7673, 0.7717], ["Ca", 0.9537, 0.4916, 0.7091], ["Er", 0.4735, 0.3673, 0.8208], ["O", 0.0031, 0.4928, 0.5702], ["Er", 0.4278, 0.0274, 0.6514], ["Er", 0.8083, 0.6544, 0.8185], ["O", 0.5401, 0.5935, 0.6797], ["Ca", 0.9645, 0.8017, 0.7024], ["Ca", 0.7756, 0.6656, 0.8845], ["O", 0.6324, 0.1324, 0.6288], ["O", 0.6881, 0.3442, 0.5689], ["Ca", 0.9546, 0.6594, 0.9433], ["Er", 0.1099, 0.839, 0.8835], ["Ca", 0.1452, 0.1873, 0.886], ["Er", 0.5008, 0.3593, 0.9427], ["Er", 0.0916, 0.7052, 0.6523], ["Er", 0.1742, 0.037, 0.9422], ["Ca", 0.6016, 0.7031, 0.9449], ["Ca", 0.1765, 0.9985, 0.5932], ["Ca", 0.6447, 0.1723, 0.7084], ["O", 0.1631, 0.8243, 0.5689], ["Ca", 0.885, 0.0504, 0.9327], ["N", 0.3474, 0.6579, 0.9622], ["Ca", 0.4283, 0.37, 0.6495], ["O", 0.6597, 0.4694, 0.6245], ["O", 0.875, 0.8518, 0.7956], ["O", 0.0948, 0.732, 0.7286], ["Er", 0.386, 0.4689, 0.7123], ["O", 0.8392, 0.6783, 0.5692], ["O", 0.4932, 0.0174, 0.5698], ["N", 0.991, 0.4865, 0.9629], ["N", 0.0173, 0.9471, 0.9065], ["Er", 0.0861, 0.0404, 0.6523], ["O", 0.995, 0.0029, 0.9673], ["Ca", 0.106, 0.3791, 0.66], ["O", 0.8652, 0.2774, 0.6801], ["O", 0.5355, 0.2688, 0.7897], ["Er", 0.8316, 0.5159, 0.5942], ["O", 0.9785, 0.7981, 0.8474], ["O", 0.5107, 0.0166, 0.9683], ["O", 0.8076, 0.7691, 0.7371], ["O", 0.1689, 0.3128, 0.9685], ["O", 0.7597, 0.3666, 0.7328], ["O", 0.8895, 0.6058, 0.6756], ["O", 0.6314, 0.9299, 0.9235], ["Er", 0.1446, 0.4479, 0.9429], ["O", 0.334, 0.1681, 0.5682], ["Ca", 0.4252, 0.7036, 0.654], ["Ca", 0.751, 0.3637, 0.654], ["N", 0.2933, 0.2121, 0.8472], ["O", 0.3221, 0.4969, 0.6285], ["O", 0.6495, 0.4931, 0.85], ["O", 0.4157, 0.0199, 0.7281], ["Ca", 0.7742, 0.0592, 0.6566], ["Ca", 0.6329, 0.9864, 0.5953], ["Ca", 0.4952, 0.3202, 0.8821], ["O", 0.8, 0.6849, 0.9678], ["O", 0.658, 0.3392, 0.9676], ["O", 0.1744, 0.3416, 0.5695], ["N", 0.175, 0.8474, 0.9626], ["Ca", 0.1961, 0.6803, 0.5942], ["O", 0.5271, 0.2288, 0.6757], ["Er", 0.0134, 0.3054, 0.5959], ["O", 0.3061, 0.8101, 0.6315], ["Er", 0.3783, 0.1234, 0.7624], ["Er", 0.3188, 0.7956, 0.7132], ["Er", 0.6621, 0.4408, 0.7606], ["O", 0.0085, 0.2869, 0.909], ["O", 0.3226, 0.8889, 0.9013], ["O", 0.5959, 0.5675, 0.7943], ["O", 0.9926, 0.167, 0.6317]]}, "structure_after_r2scan": {"lattice_angstrom": [[9.228, 5.328, 0.0], [-9.228, 5.328, 0.0], [0.0, 0.0, 51.045]], "sites_fractional": [["Si", 0.0017, 0.4983, 0.5376], ["Si", 0.1645, 0.8306, 0.5371], ["Si", 0.0041, 0.0034, 0.5373], ["Si", 0.1714, 0.3334, 0.537], ["Si", 0.3362, 0.6662, 0.5366], ["Si", 0.3324, 0.1647, 0.5361], ["Si", 0.5013, 0.4972, 0.537], ["Si", 0.663, 0.8327, 0.5369], ["Si", 0.493, 0.9978, 0.5377], ["Si", 0.6681, 0.3327, 0.5377], ["Si", 0.8343, 0.6719, 0.5367], ["Si", 0.8322, 0.1638, 0.5377], ["C", 0.167, 0.6641, 0.5253], ["C", 0.3296, 0.9972, 0.5242], ["C", 0.1677, 0.1677, 0.5241], ["C", 0.3359, 0.4997, 0.5246], ["C", 0.499, 0.8341, 0.5245], ["C", 0.5022, 0.3322, 0.5247], ["C", 0.666, 0.6667, 0.5248], ["C", 0.8333, 0.9989, 0.5254], ["C", 0.6661, 0.1654, 0.5257], ["C", 0.8353, 0.5018, 0.5259], ["C", 0.0006, 0.8348, 0.5246], ["C", 0.0001, 0.3316, 0.5255], ["Si", 0.1666, 0.6661, 0.4878], ["Si", 0.3324, 0.9992, 0.4876], ["Si", 0.1666, 0.1666, 0.4875], ["Si", 0.3339, 0.4998, 0.4876], ["Si", 0.4997, 0.8336, 0.4876], ["Si", 0.5005, 0.333, 0.4877], ["Si", 0.6664, 0.6667, 0.4877], ["Si", 0.8332, 0.9998, 0.4879], ["Si", 0.6664, 0.1663, 0.4881], ["Si", 0.8339, 0.5004, 0.488], ["Si", 0.0003, 0.834, 0.4877], ["Si", 0.9999, 0.3329, 0.488], ["C", 0.1667, 0.5, 0.4753], ["C", 0.3333, 0.8333, 0.4753], ["C", 0.1667, 1.0, 0.4753], ["C", 0.3333, 0.3333, 0.4753], ["C", 0.5, 0.6667, 0.4753], ["C", 0.5, 0.1667, 0.4753], ["C", 0.6667, 0.5, 0.4753], ["C", 0.8333, 0.8333, 0.4753], ["C", 0.6667, 1.0, 0.4753], ["C", 0.8333, 0.3333, 0.4753], ["C", 0.0, 0.6667, 0.4753], ["C", 0.0, 0.1667, 0.4753], ["Si", 0.1667, 0.5, 0.4382], ["Si", 0.3333, 0.8333, 0.4382], ["Si", 0.1667, 1.0, 0.4382], ["Si", 0.3333, 0.3333, 0.4382], ["Si", 0.5, 0.6667, 0.4382], ["Si", 0.5, 0.1667, 0.4382], ["Si", 0.6667, 0.5, 0.4382], ["Si", 0.8333, 0.8333, 0.4382], ["Si", 0.6667, 1.0, 0.4382], ["Si", 0.8333, 0.3333, 0.4382], ["Si", 0.0, 0.6667, 0.4382], ["Si", 0.0, 0.1667, 0.4382], ["C", 0.1667, 0.6667, 0.4259], ["C", 0.3333, 0.0, 0.4259], ["C", 0.1667, 0.1667, 0.4259], ["C", 0.3333, 0.5, 0.4259], ["C", 0.5, 0.8333, 0.4259], ["C", 0.5, 0.3333, 0.4259], ["C", 0.6667, 0.6667, 0.4259], ["C", 0.8333, 0.0, 0.4259], ["C", 0.6667, 0.1667, 0.4259], ["C", 0.8333, 0.5, 0.4259], ["C", 0.0, 0.8333, 0.4259], ["C", 0.0, 0.3333, 0.4259], ["Si", 0.1667, 0.6667, 0.3889], ["Si", 0.3333, 0.0, 0.3889], ["Si", 0.1667, 0.1667, 0.3889], ["Si", 0.3333, 0.5, 0.3889], ["Si", 0.5, 0.8333, 0.3889], ["Si", 0.5, 0.3333, 0.3889], ["Si", 0.6667, 0.6667, 0.3889], ["Si", 0.8333, 0.0, 0.3889], ["Si", 0.6667, 0.1667, 0.3889], ["Si", 0.8333, 0.5, 0.3889], ["Si", 0.0, 0.8333, 0.3889], ["Si", 0.0, 0.3333, 0.3889], ["C", 1.0, 0.5, 0.3767], ["C", 0.1667, 0.8333, 0.3767], ["C", 0.0, 0.0, 0.3767], ["C", 0.1667, 0.3333, 0.3767], ["C", 0.3333, 0.6667, 0.3767], ["C", 0.3333, 0.1667, 0.3767], ["C", 0.5, 0.5, 0.3767], ["C", 0.6667, 0.8333, 0.3767], ["C", 0.5, 1.0, 0.3767], ["C", 0.6667, 0.3333, 0.3767], ["C", 0.8333, 0.6667, 0.3767], ["C", 0.8333, 0.1667, 0.3767], ["Si", 1.0, 0.5, 0.3396], ["Si", 0.1667, 0.8333, 0.3396], ["Si", 0.0, 0.0, 0.3396], ["Si", 0.1667, 0.3333, 0.3396], ["Si", 0.3333, 0.6667, 0.3396], ["Si", 0.3333, 0.1667, 0.3396], ["Si", 0.5, 0.5, 0.3396], ["Si", 0.6667, 0.8333, 0.3396], ["Si", 0.5, 1.0, 0.3396], ["Si", 0.6667, 0.3333, 0.3396], ["Si", 0.8333, 0.6667, 0.3396], ["Si", 0.8333, 0.1667, 0.3396], ["C", 0.1667, 0.6667, 0.3272], ["C", 0.3333, 0.0, 0.3272], ["C", 0.1667, 0.1667, 0.3272], ["C", 0.3333, 0.5, 0.3272], ["C", 0.5, 0.8333, 0.3272], ["C", 0.5, 0.3333, 0.3272], ["C", 0.6667, 0.6667, 0.3272], ["C", 0.8333, 0.0, 0.3272], ["C", 0.6667, 0.1667, 0.3272], ["C", 0.8333, 0.5, 0.3272], ["C", 0.0, 0.8333, 0.3272], ["C", 0.0, 0.3333, 0.3272], ["H", 0.1667, 0.6667, 0.3062], ["H", 0.3333, 0.0, 0.3062], ["H", 0.1667, 0.1667, 0.3062], ["H", 0.3333, 0.5, 0.3062], ["H", 0.5, 0.8333, 0.3062], ["H", 0.5, 0.3333, 0.3062], ["H", 0.6667, 0.6667, 0.3062], ["H", 0.8333, 0.0, 0.3062], ["H", 0.6667, 0.1667, 0.3062], ["H", 0.8333, 0.5, 0.3062], ["H", 0.0, 0.8333, 0.3062], ["H", 0.0, 0.3333, 0.3062], ["Si", 0.9973, 0.4966, 0.9962], ["Si", 0.1672, 0.8331, 0.9966], ["Si", 0.0015, 0.9988, 0.9992], ["Si", 0.1651, 0.3276, 0.0002], ["Si", 0.3306, 0.6597, 0.9962], ["Si", 0.3349, 0.1677, 0.001], ["Si", 0.4939, 0.498, 0.0014], ["Si", 0.6656, 0.8347, 0.008], ["Si", 0.5011, 0.0052, 0.0], ["Si", 0.6664, 0.337, 0.9994], ["Si", 0.8274, 0.6711, 0.9988], ["Si", 0.8355, 0.1658, 0.9993], ["C", 0.1664, 0.6653, 0.0098], ["C", 0.3326, 0.999, 0.0119], ["C", 0.1658, 0.1634, 0.0128], ["C", 0.3294, 0.4981, 0.0124], ["C", 0.4966, 0.8329, 0.0111], ["C", 0.5005, 0.3348, 0.0129], ["C", 0.662, 0.6657, 0.0134], ["C", 0.8353, 0.9999, 0.0126], ["C", 0.6691, 0.1696, 0.0117], ["C", 0.833, 0.5038, 0.0106], ["C", 0.9995, 0.8322, 0.0111], ["C", 0.9992, 0.3321, 0.0117], ["Si", 0.1662, 0.6657, 0.0476], ["Si", 0.3325, 0.9994, 0.0489], ["Si", 0.1666, 0.1657, 0.0493], ["Si", 0.3314, 0.4995, 0.0491], ["Si", 0.4979, 0.8325, 0.0497], ["Si", 0.4999, 0.3332, 0.0495], ["Si", 0.6661, 0.6658, 0.0505], ["Si", 0.8349, 0.0008, 0.0501], ["Si", 0.6674, 0.1682, 0.0489], ["Si", 0.8344, 0.5011, 0.0482], ["Si", 0.001, 0.8328, 0.0484], ["Si", 0.9998, 0.334, 0.0486], ["C", 0.1667, 0.5, 0.0616], ["C", 0.3333, 0.8333, 0.0616], ["C", 0.1667, 1.0, 0.0616], ["C", 0.3333, 0.3333, 0.0616], ["C", 0.5, 0.6667, 0.0616], ["C", 0.5, 0.1667, 0.0616], ["C", 0.6667, 0.5, 0.0616], ["C", 0.8333, 0.8333, 0.0616], ["C", 0.6667, 1.0, 0.0616], ["C", 0.8333, 0.3333, 0.0616], ["C", 0.0, 0.6667, 0.0616], ["C", 0.0, 0.1667, 0.0616], ["Si", 0.1667, 0.5, 0.0987], ["Si", 0.3333, 0.8333, 0.0987], ["Si", 0.1667, 1.0, 0.0987], ["Si", 0.3333, 0.3333, 0.0987], ["Si", 0.5, 0.6667, 0.0987], ["Si", 0.5, 0.1667, 0.0987], ["Si", 0.6667, 0.5, 0.0987], ["Si", 0.8333, 0.8333, 0.0987], ["Si", 0.6667, 1.0, 0.0987], ["Si", 0.8333, 0.3333, 0.0987], ["Si", 0.0, 0.6667, 0.0987], ["Si", 0.0, 0.1667, 0.0987], ["C", 0.1667, 0.6667, 0.111], ["C", 0.3333, 0.0, 0.111], ["C", 0.1667, 0.1667, 0.111], ["C", 0.3333, 0.5, 0.111], ["C", 0.5, 0.8333, 0.111], ["C", 0.5, 0.3333, 0.111], ["C", 0.6667, 0.6667, 0.111], ["C", 0.8333, 0.0, 0.111], ["C", 0.6667, 0.1667, 0.111], ["C", 0.8333, 0.5, 0.111], ["C", 0.0, 0.8333, 0.111], ["C", 0.0, 0.3333, 0.111], ["Si", 0.1667, 0.6667, 0.148], ["Si", 0.3333, 0.0, 0.148], ["Si", 0.1667, 0.1667, 0.148], ["Si", 0.3333, 0.5, 0.148], ["Si", 0.5, 0.8333, 0.148], ["Si", 0.5, 0.3333, 0.148], ["Si", 0.6667, 0.6667, 0.148], ["Si", 0.8333, 0.0, 0.148], ["Si", 0.6667, 0.1667, 0.148], ["Si", 0.8333, 0.5, 0.148], ["Si", 0.0, 0.8333, 0.148], ["Si", 0.0, 0.3333, 0.148], ["C", 1.0, 0.5, 0.1602], ["C", 0.1667, 0.8333, 0.1602], ["C", 0.0, 0.0, 0.1602], ["C", 0.1667, 0.3333, 0.1602], ["C", 0.3333, 0.6667, 0.1602], ["C", 0.3333, 0.1667, 0.1602], ["C", 0.5, 0.5, 0.1602], ["C", 0.6667, 0.8333, 0.1602], ["C", 0.5, 1.0, 0.1602], ["C", 0.6667, 0.3333, 0.1602], ["C", 0.8333, 0.6667, 0.1602], ["C", 0.8333, 0.1667, 0.1602], ["Si", 1.0, 0.5, 0.1973], ["Si", 0.1667, 0.8333, 0.1973], ["Si", 0.0, 0.0, 0.1973], ["Si", 0.1667, 0.3333, 0.1973], ["Si", 0.3333, 0.6667, 0.1973], ["Si", 0.3333, 0.1667, 0.1973], ["Si", 0.5, 0.5, 0.1973], ["Si", 0.6667, 0.8333, 0.1973], ["Si", 0.5, 1.0, 0.1973], ["Si", 0.6667, 0.3333, 0.1973], ["Si", 0.8333, 0.6667, 0.1973], ["Si", 0.8333, 0.1667, 0.1973], ["C", 0.1667, 0.6667, 0.2097], ["C", 0.3333, 0.0, 0.2097], ["C", 0.1667, 0.1667, 0.2097], ["C", 0.3333, 0.5, 0.2097], ["C", 0.5, 0.8333, 0.2097], ["C", 0.5, 0.3333, 0.2097], ["C", 0.6667, 0.6667, 0.2097], ["C", 0.8333, 0.0, 0.2097], ["C", 0.6667, 0.1667, 0.2097], ["C", 0.8333, 0.5, 0.2097], ["C", 0.0, 0.8333, 0.2097], ["C", 0.0, 0.3333, 0.2097], ["H", 0.1667, 0.6667, 0.2306], ["H", 0.3333, 0.0, 0.2306], ["H", 0.1667, 0.1667, 0.2306], ["H", 0.3333, 0.5, 0.2306], ["H", 0.5, 0.8333, 0.2306], ["H", 0.5, 0.3333, 0.2306], ["H", 0.6667, 0.6667, 0.2306], ["H", 0.8333, 0.0, 0.2306], ["H", 0.6667, 0.1667, 0.2306], ["H", 0.8333, 0.5, 0.2306], ["H", 0.0, 0.8333, 0.2306], ["H", 0.0, 0.3333, 0.2306], ["O", 0.5267, 0.9657, 0.681], ["N", 0.4325, 0.3713, 0.737], ["Ca", 0.6489, 0.8478, 0.7042], ["Ca", 0.7474, 0.7327, 0.6512], ["O", 0.1927, 0.6642, 0.6797], ["Ca", 0.5513, 0.9944, 0.8909], ["O", 0.9573, 0.6193, 0.898], ["Er", 0.0016, 0.8222, 0.7638], ["O", 0.2499, 0.3468, 0.6821], ["O", 0.6042, 0.5331, 0.9137], ["Er", 0.4881, 0.6422, 0.5942], ["Ca", 0.8395, 0.863, 0.5935], ["O", 0.8826, 0.6188, 0.7827], ["O", 0.8357, 0.1627, 0.5707], ["O", 0.866, 0.9563, 0.676], ["O", 0.8349, 0.1444, 0.9679], ["O", 0.6523, 0.8292, 0.5694], ["O", 0.9942, 0.8783, 0.6285], ["O", 0.013, 0.0099, 0.5694], ["Ca", 0.8934, 0.387, 0.8941], ["O", 0.9893, 0.5504, 0.6259], ["O", 0.4969, 0.5058, 0.9696], ["O", 0.658, 0.231, 0.8997], ["O", 0.344, 0.6639, 0.5689], ["O", 0.43, 0.7329, 0.7251], ["Ca", 0.4871, 0.307, 0.5943], ["O", 0.1842, 0.9744, 0.677], ["Ca", 0.6899, 0.1794, 0.9449], ["Ca", 0.3294, 0.1954, 0.7011], ["Er", 0.3589, 0.8434, 0.9436], ["O", 0.3345, 0.2232, 0.9148], ["O", 0.344, 0.1782, 0.969], ["O", 0.506, 0.4944, 0.5694], ["Ca", 0.1252, 0.0253, 0.8214], ["O", 0.6322, 0.8245, 0.6237], ["O", 0.1886, 0.0145, 0.7793], ["O", 0.3072, 0.1741, 0.6305], ["Ca", 0.6925, 0.8075, 0.7763], ["Ca", 0.9548, 0.537, 0.708], ["Er", 0.494, 0.3966, 0.8212], ["O", 0.0008, 0.4919, 0.5712], ["Er", 0.4307, 0.0759, 0.6498], ["Er", 0.8297, 0.6774, 0.8189], ["O", 0.5412, 0.6396, 0.68], ["Ca", 0.962, 0.8454, 0.7024], ["Ca", 0.779, 0.6657, 0.8861], ["O", 0.6374, 0.1712, 0.6306], ["O", 0.6782, 0.3426, 0.5704], ["Ca", 0.9534, 0.6562, 0.9439], ["Er", 0.113, 0.8343, 0.8843], ["Ca", 0.1596, 0.1938, 0.8872], ["Er", 0.4982, 0.3567, 0.9441], ["Er", 0.0878, 0.7506, 0.6516], ["Er", 0.1754, 0.0324, 0.9427], ["Ca", 0.6009, 0.7013, 0.9448], ["Ca", 0.1868, 0.9982, 0.5937], ["Ca", 0.6393, 0.2223, 0.7072], ["O", 0.1534, 0.8178, 0.5691], ["Ca", 0.8914, 0.0522, 0.9329], ["N", 0.3447, 0.6571, 0.9623], ["Ca", 0.4261, 0.4166, 0.6503], ["O", 0.6581, 0.5133, 0.6228], ["O", 0.8908, 0.8783, 0.7986], ["O", 0.0945, 0.774, 0.7282], ["Er", 0.3885, 0.516, 0.7116], ["O", 0.8352, 0.6824, 0.5694], ["O", 0.4781, 0.9939, 0.5692], ["N", 0.9928, 0.4851, 0.9627], ["N", 0.0241, 0.9479, 0.9062], ["Er", 0.0833, 0.0763, 0.6505], ["O", 0.0011, 0.0043, 0.9672], ["Ca", 0.1051, 0.4286, 0.6581], ["O", 0.8635, 0.3241, 0.68], ["O", 0.5469, 0.3048, 0.788], ["Er", 0.831, 0.5226, 0.5928], ["O", 0.0098, 0.8099, 0.8459], ["O", 0.5065, 0.0094, 0.968], ["O", 0.8129, 0.8053, 0.7401], ["O", 0.1682, 0.3146, 0.9685], ["O", 0.7617, 0.4101, 0.7327], ["O", 0.8876, 0.6512, 0.6757], ["O", 0.6375, 0.9268, 0.923], ["Er", 0.1484, 0.4507, 0.9439], ["O", 0.3303, 0.1646, 0.5676], ["Ca", 0.4255, 0.7515, 0.6524], ["Ca", 0.7515, 0.4108, 0.6532], ["N", 0.3151, 0.2356, 0.8469], ["O", 0.3243, 0.5466, 0.627], ["O", 0.6685, 0.5128, 0.8491], ["O", 0.4141, 0.0664, 0.7272], ["Ca", 0.7787, 0.1087, 0.657], ["Ca", 0.6357, 0.0212, 0.5957], ["Ca", 0.5075, 0.3219, 0.8828], ["O", 0.7999, 0.6849, 0.9677], ["O", 0.6557, 0.3353, 0.9671], ["O", 0.1775, 0.3376, 0.569], ["N", 0.1744, 0.8453, 0.9626], ["Ca", 0.2006, 0.6886, 0.5956], ["O", 0.5217, 0.2746, 0.6745], ["Er", 0.0159, 0.3108, 0.5926], ["O", 0.2992, 0.8586, 0.6306], ["Er", 0.3824, 0.1708, 0.761], ["Er", 0.3152, 0.8424, 0.7108], ["Er", 0.6671, 0.4826, 0.7604], ["O", 0.0263, 0.2943, 0.9093], ["O", 0.3207, 0.8802, 0.9018], ["O", 0.6128, 0.6013, 0.7966], ["O", 0.997, 0.2102, 0.6325]]}, "definitions": "The barrier for holes is the channel's valence edge less the insulator's, and that for electrons is the insulator's conduction edge less the channel's. By our own rule, the glass's valence edge passes over one filled level for every 20 anions, which in oxides usually puts it 0.2 to 0.7 eV under the highest, and with nitrogen can put it further. Its conduction edge passes over up to as many empty levels that are spread over fewer than ten atoms.", "run_times": ["r²SCAN and HSE06 on the channel's crystal in our DFT code (8 atoms): 8 s on 16 vCPUs (Intel Xeon).", "melt, quench and vibrations of the glass with PET-MAD, 6 runs (107 atoms): 1,813 to 2,863 s each on 4 vCPUs (AMD EPYC).", "r²SCAN relaxation of the glass in our DFT code, 6 runs (107 atoms): 202 to 1,010 s each on 16 vCPUs (Intel Xeon).", "levels of the glass in our DFT code, once with HSE06 and twice with dielectric-dependent PBE0, 6 runs (107 atoms): 439 to 686 s each on 16 vCPUs (AMD EPYC, Intel Xeon).", "melt and quench of the insulator on the channel with PET-MAD, 10 runs (276 atoms): 507 to 1,521 s each on 16 vCPUs (AMD EPYC, Intel Xeon).", "r²SCAN relaxation of the stack in our DFT code, 10 runs (372 atoms): 309 to 930 s each on 16 vCPUs (AMD EPYC, Intel Xeon)."]}